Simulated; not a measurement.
{"formula": "Er3GaS6", "space_group": "Cmc2_1", "property": "band gap under pressure", "method": {"name": "r²SCAN, from cells of slightly less and more volume with the shape and atoms relaxed, at 0 K", "program": "our DFT code", "known_error": "In our tests of r²SCAN on nine mostly stiff crystals without moments, the gap's dE/d ln V was on average 1.0 eV from the measured one and its dE/dP 7 meV per GPa, though a soft crystal's error per GPa can be many times that; none of those tests used our PAW files with 4f in the core."}, "notes": ["With 4f held in the core, the band edges are those of the other electrons, and the real crystal may have a 4f level between them.", "The remaining notes are on the crystal's structure and ground state.", "Er is calculated as trivalent, with its 4f electrons held in the core, so their moment and levels are left out. Its PAW file is pslibrary's, regenerated with an added f projector that was set by agreement with VASP.", "The gap in r²SCAN is usually too narrow, but the 4f levels that are left out, above all Pr's and Tb's, can really lie inside a wide gap, and make the real one narrower still."], "caution": "Some of these results are doubtful; see the notes after them.", "structure": {"cell": {"a": 10.581, "b": 13.147, "c": 6.39}, "sites": [["Er", "4a", 0, 0.0975, 0], ["Er", "8b", 0.1849, 0.4006, 0.09], ["Ga", "4a", 0, 0.2987, 0.6259], ["S", "4a", 0, 0.2826, 0.2739], ["S", "4a", 0, 0.4596, 0.7726], ["S", "8b", 0.1659, 0.232, 0.8067], ["S", "8b", 0.1628, 0.0311, 0.2936]], "relaxed_in": "r²SCAN", "starting_structure": "a measured one from the Crystallography Open Database"}, "values": {"gap_slope_with_pressure_meV_per_GPa": null, "gap_slope_with_log_volume_eV": null, "least_direct_gap_slope_with_log_volume_eV": 2.61, "hydrostatic_bulk_modulus_GPa": 72.6}, "ground_state": {"method": "r²SCAN", "program": "our DFT code", "energy_above_hull_meV_per_atom": 0, "band_gap_eV": 2.5, "magnetic_order_without_4f_moments": "none"}, "notes_on_the_results": {"notes": ["With 2% less and more volume (steps of 0.02 in ln V), and the shape and atoms relaxed, the pressure changes by +1.51 and −1.39 GPa, which is a bulk modulus of 72.6 GPa. Each 1% of volume changes a by 0.29%, b by 0.42% and c by 0.29%.", "The r²SCAN gap changes by −39 meV when squeezed and by +30 meV when stretched. Those make no single slope, as the bottom of the conduction bands moves to another k-point when squeezed. The squeezed side alone gives a dE/d ln V of 1.95 eV and the stretched side 1.50, and neither counts as a result.", "The least direct gap changes by −54 meV when squeezed and by +50 meV when stretched, so its dE/d ln V is 2.61 eV and its dE/dP is −35.9 meV per GPa."]}, "run_times": {"this_property": ["Our DFT code, r²SCAN relaxation in a fixed cell, 6 runs (20 atoms, 90 k-points): from 25 s to 67 s (both of those: 3 steps) on 16 vCPUs, summing to 4.3 min.", "Our DFT code, r²SCAN single point with band energies, 3 runs (20 atoms, 24 k-points, bands at 26 k-points): 14 to 16 s each on 16 vCPUs (AMD EPYC), summing to 44 s.", "Together these used 81 vCPU-minutes."]}}